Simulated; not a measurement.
{"material": "A free film of tetragonal (P4₂/nmc) Hf0.5Zr0.5O2 with (101) faces, 6 layers of cations thick, at its crystal's own lattice, bare, doped with 1 × (2 Y for Hf and 1 O vacancy) in the cell", "series": ["A free film of a compound in the phase tetragonal (P4₂/nmc) with (101) faces, 6 layers of cations thick, at its crystal's own lattice, bare, doped with 1 × (2 Y for the host's cation and 1 O vacancy) in the cell. What changes is the compound.", "A free film of Hf0.5Zr0.5O2, 6 layers of cations thick, with 4 in each, at its crystal's own lattice, doped with 1 × (2 Y for Hf and 1 O vacancy) in the cell. What changes is the phase and its face.", "A free film of tetragonal (P4₂/nmc) Hf0.5Zr0.5O2 with (101) faces, 6 layers of cations thick, at its crystal's own lattice, bare, doped with 1 × (a dopant's neutral group) in the cell. What changes is the dopant.", "A free film of tetragonal (P4₂/nmc) Hf0.5Zr0.5O2 with (101) faces, 6 layers of cations thick, at its crystal's own lattice, with both faces ended alike, doped with 1 × (2 Y for Hf and 1 O vacancy) in the cell. What changes is the ending.", "A free film of tetragonal (P4₂/nmc) Hf0.5Zr0.5O2 with (101) faces, 6 layers of cations thick, at its crystal's own lattice, bare, doped with 1 × (2 Y for Hf and 1 O vacancy) in the cell. What changes is the cell, in which a larger one dilutes the dopants."], "method": "Plane-wave PAW DFT in VASP 6.6.1, with static nuclei and a 600 eV cutoff, on a neutral periodic film of Zr12Hf10Y2O47 with 14 Å of vacuum and a dipole correction. It was cut from the crystal's r²SCAN+rVV10 structure (indexed on a cell of 3.580, 3.580 and 5.181 Å at 90.0°, 90.0° and 90.0°), with a face of 7.159 × 7.243 Å at 60.4°. Hf and Zr fill alternate planes, which cross the film. Energies are on a 1×2 k-mesh that is shifted off Γ. Levels are on a 2×2 one with Γ, which can miss a band's edge, and so are HSE06's energies, as differences from r²SCAN+rVV10's. One-shot HSE06 is HSE06's energy and levels on r²SCAN+rVV10's orbitals, without self-consistency. There is no vibrational energy, substrate or electrode. The cell has 24 cation sites, 4 in each layer, so the dopants aren't dilute. At each depth the learned potential PET-MAD, with an electrostatic term of ours, searched their sites and surroundings, from the undoped film's r²SCAN+rVV10 structure. The dopants stay in the named layers of cations, or for an anion beside them, and anything that only balances their charge may lie about a layer further. The middle is only 2 layers under a face's, so it isn't the bulk. It is both central layers, which dopants may share, so the sign of the vacuum's step there can depend on which the search took. A dopant may also take a Zr's place, and that Zr then takes a nearby Hf's in its layer. r²SCAN+rVV10 relaxed the lowest few, with every atom free and steps from PET-MAD, and the other functionals' values are single points on the lowest that keeps the phase, or failing that the lowest. For the solution energy the undoped film takes up 2 cations of bixbyite Y2O3 and gives off 2 cations of monoclinic HfO2. By our own mark, a doped film keeps its phase if the bonds of the half of its cations that lie furthest from the dopants are, as vectors, within 0.16 Å of the undoped film's on average.", "known_errors": ["r²SCAN+rVV10's segregation energies, against 4 estimated from annealed surfaces (Y in ZrO2 and Al2O3, Ca in MgO and Mg in Al2O3): 143% off on average (our mark is 50%), and 3 are too large in size; 4 of 4 have the right sign. This missed our marks. Their trends across dopants, and the solution energies, are unchecked.", "The crystals' ionisation energies in HSE06, one-shot or self-consistent, against 9 from photoemission on oxides and GaN: 7% off on average (our mark is 10%), and 3 are too large in size; the changes between them are 71% off (mark 50%), and 24 of 27 go the right way. This missed our marks.", "A search with twice the effort, from another seed, found a lower form, by over 0.05 eV a cell, in 3 of 35 of the dopants' depths that keep their phase. The largest gain was 1.05 eV a cell, or 70% of their mean solution energy.", "In PBEsol, Quantum ESPRESSO's energies for each area differ from VASP's by 1.1% on average, in 82 of our bare films.", "On average over the 306 of our bare Hf0.5Zr0.5O2 films that had both, one-shot HSE06 differs from self-consistent HSE06 by 0.2% in the energy for each area, +0.05 eV (+0.6%) in the ionisation energy and +0.13 eV (+2.4%) in the gap.", "A dopant's own empty level may be further off. One-shot gaps are wider than self-consistent ones by 10% in TiO2, 32% in CeO2, and within 5% of them in our other compounds that had both.", "A doped film often has several nearly tied forms, and which is lowest can change the vacuum's step by 1 eV, or as much as its whole size."], "doubts": ["Some of these results are doubtful; see the notes after them."], "thickness_at_the_crystal's_density_nm": 1.77, "segregation_energy_eV_per_Y": {"about": "The film's energy with the dopants there, over that with them in its middle.", "in the top layer": {"r²SCAN+rVV10": -0.675, "r²SCAN": -0.642, "PBEsol": -0.563, "LDA": -0.588, "one-shot HSE06": -0.64, "methods_agree_on_the_sign": "yes"}, "in the second layer": {"r²SCAN+rVV10": -0.509, "r²SCAN": -0.508, "PBEsol": -0.478, "LDA": -0.489, "one-shot HSE06": -0.515, "methods_agree_on_the_sign": "yes"}}, "about_the_edges": "Against the vacuum beside each face. The film's own edges are its last filled and first empty levels, wherever in the film they lie.", "the_undoped_film's_own_edges_eV": {"r²SCAN+rVV10": {"top": {"ionisation_energy": 7.13, "electron_affinity": 2.75}, "bottom": {"ionisation_energy": 7.14, "electron_affinity": 2.77}, "gap": 4.37}, "one-shot HSE06": {"top": {"ionisation_energy": 7.87, "electron_affinity": 2.24}, "bottom": {"ionisation_energy": 7.89, "electron_affinity": 2.26}, "gap": 5.63}}, "about_the_sites": "Coordinations are Hoppe's effective ones, with their weighted bond lengths, and charges are Bader's. A vacancy's place is the undoped film's O site that is left over when the others are paired with the doped film's anions. Those often move so that two or more sites share the vacancy, and another of them, a few Å away, could then as well have been given.", "with_the_dopants": {"in the top layer": {"search": "PET-MAD relaxed 807 starts, of which 234 left the phase, and r²SCAN+rVV10 relaxed 4. Of PET-MAD's starts, 8 came from the forms that like dopants or hosts take. The others ended -0.35 (out of the phase), -0.35 (out of the phase) and +0.00 eV from this one.", "r²SCAN+rVV10_change_in_the_bonds_far_from_them_A": 0.02, "that_change_in_each_layer_from_the_top_A": [0.4, 0.42, 0.1, 0.03, 0.01, 0.01], "solution_energy_eV_per_Y": {"r²SCAN+rVV10": -0.866, "r²SCAN": -0.852, "PBEsol": -0.78, "LDA": -0.821, "one-shot HSE06": -0.869, "methods_agree_on_the_sign": "yes"}, "change_from_the_undoped_film_in_the_top's_vacuum_over_the_bottom's_eV": {"r²SCAN+rVV10": -0.12, "r²SCAN": -0.12, "PBEsol": -0.15, "LDA": -0.16}, "the_film's_own_edges_eV": {"r²SCAN+rVV10": {"top": {"ionisation_energy": 6.93, "electron_affinity": 2.63}, "bottom": {"ionisation_energy": 7.07, "electron_affinity": 2.77}, "gap": 4.31}, "one-shot HSE06": {"top": {"ionisation_energy": 7.68, "electron_affinity": 2.12}, "bottom": {"ionisation_energy": 7.82, "electron_affinity": 2.26}, "gap": 5.56}}, "r²SCAN+rVV10_sites": [{"what": "Y", "depth_under_the_top_layer_A": 0.08, "coordination": 6.5, "bond_A": 2.34, "bader_charge_e": 2.26}, {"what": "Y", "depth_under_the_top_layer_A": 0.08, "distances_to_those_before_A": [3.52], "coordination": 6.5, "bond_A": 2.34, "bader_charge_e": 2.26}, {"what": "O vacancy", "depth_under_the_top_layer_A": 2.12, "distances_to_those_before_A": [4.05, 4.05]}]}, "in the second layer": {"search": "PET-MAD relaxed 805 starts, of which 166 left the phase, and r²SCAN+rVV10 relaxed 3. Of PET-MAD's starts, 9 came from the forms that like dopants or hosts take. The others ended +0.00 and +0.00 eV from this one.", "r²SCAN+rVV10_change_in_the_bonds_far_from_them_A": 0.04, "that_change_in_each_layer_from_the_top_A": [0.52, 0.32, 0.11, 0.06, 0.03, 0.02], "solution_energy_eV_per_Y": {"r²SCAN+rVV10": -0.7, "r²SCAN": -0.717, "PBEsol": -0.694, "LDA": -0.722, "one-shot HSE06": -0.744, "methods_agree_on_the_sign": "yes"}, "change_from_the_undoped_film_in_the_top's_vacuum_over_the_bottom's_eV": {"r²SCAN+rVV10": -1.11, "r²SCAN": -1.11, "PBEsol": -1.02, "LDA": -1.03}, "the_film's_own_edges_eV": {"r²SCAN+rVV10": {"top": {"ionisation_energy": 6.02, "electron_affinity": 1.99}, "bottom": {"ionisation_energy": 7.15, "electron_affinity": 3.12}, "gap": 4.03}, "one-shot HSE06": {"top": {"ionisation_energy": 6.76, "electron_affinity": 1.53}, "bottom": {"ionisation_energy": 7.89, "electron_affinity": 2.66}, "gap": 5.23}}, "r²SCAN+rVV10_sites": [{"what": "Y", "depth_under_the_top_layer_A": 2.94, "coordination": 7.6, "bond_A": 2.329, "bader_charge_e": 2.26}, {"what": "Y", "depth_under_the_top_layer_A": 2.98, "distances_to_those_before_A": [3.62], "coordination": 7.6, "bond_A": 2.314, "bader_charge_e": 2.26}, {"what": "O vacancy", "depth_under_the_top_layer_A": 0.76, "distances_to_those_before_A": [4.03, 4.2]}]}, "in the middle": {"search": "PET-MAD relaxed 808 starts, of which 751 left the phase, and r²SCAN+rVV10 relaxed 3. Of PET-MAD's starts, 11 came from the forms that like dopants or hosts take. The others ended -0.50 (out of the phase) and +0.61 (out of the phase) eV from this one.", "r²SCAN+rVV10_change_in_the_bonds_far_from_them_A": 0.13, "that_change_in_each_layer_from_the_top_A": [0.37, 0.53, 0.36, 0.1, 0.03, 0.02], "solution_energy_eV_per_Y": {"r²SCAN+rVV10": -0.191, "r²SCAN": -0.21, "PBEsol": -0.216, "LDA": -0.233, "one-shot HSE06": -0.228, "methods_agree_on_the_sign": "yes"}, "change_from_the_undoped_film_in_the_top's_vacuum_over_the_bottom's_eV": {"r²SCAN+rVV10": -0.47, "r²SCAN": -0.47, "PBEsol": -0.43, "LDA": -0.43}, "the_film's_own_edges_eV": {"r²SCAN+rVV10": {"top": {"ionisation_energy": 6.66, "electron_affinity": 2.54}, "bottom": {"ionisation_energy": 7.15, "electron_affinity": 3.03}, "gap": 4.12}, "one-shot HSE06": {"top": {"ionisation_energy": 7.41, "electron_affinity": 2.07}, "bottom": {"ionisation_energy": 7.89, "electron_affinity": 2.55}, "gap": 5.34}}, "r²SCAN+rVV10_sites": [{"what": "Y", "depth_under_the_top_layer_A": 5.84, "coordination": 7.3, "bond_A": 2.314, "bader_charge_e": 2.25}, {"what": "Y", "depth_under_the_top_layer_A": 5.83, "distances_to_those_before_A": [3.54], "coordination": 7.3, "bond_A": 2.314, "bader_charge_e": 2.25}, {"what": "O vacancy", "depth_under_the_top_layer_A": 3.57, "distances_to_those_before_A": [4.09, 4.09]}]}}, "r²SCAN+rVV10_structure_with_the_dopants_in_the_top_layer": {"cell_A": [[7.159, 0.0, 0.0], [3.58, 6.297, 0.0], [0.0, 0.0, 30.5]], "fractional_positions": {"O": "0.1081 0.2794 0.7702; 0.6244 0.7293 0.7671; 0.1423 0.7292 0.7670; 0.6023 0.2911 0.7551; 0.2851 0.9256 0.7130; 0.8074 0.8808 0.7067; 0.8244 0.4469 0.7036; 0.2241 0.4466 0.7036; 0.4504 0.5945 0.6664; 0.9635 0.0858 0.6590; 0.4463 0.0858 0.6589; 0.6140 0.2678 0.6194; 0.0763 0.3428 0.6186; 0.6589 0.7282 0.6170; 0.1086 0.7284 0.6169; 0.2702 0.9558 0.5777; 0.7727 0.9499 0.5698; 0.3065 0.4005 0.5636; 0.7885 0.4007 0.5636; 0.9419 0.6120 0.5270; 0.4305 0.6344 0.5253; 0.9798 0.0550 0.5171; 0.4607 0.0552 0.5170; 0.1063 0.2825 0.4773; 0.6073 0.2812 0.4773; 0.6411 0.7198 0.4697; 0.1347 0.7199 0.4696; 0.2763 0.9431 0.4306; 0.7736 0.9484 0.4301; 0.3074 0.3823 0.4205; 0.8056 0.3825 0.4204; 0.4443 0.6063 0.3814; 0.9448 0.6058 0.3812; 0.9748 0.0482 0.3734; 0.4726 0.0482 0.3734; 0.6124 0.2712 0.3330; 0.1115 0.2730 0.3326; 0.6406 0.7123 0.3246; 0.1420 0.7124 0.3246; 0.7813 0.9319 0.2869; 0.2804 0.9337 0.2864; 0.3107 0.3758 0.2788; 0.8098 0.3756 0.2787; 0.9486 0.5984 0.2362; 0.4476 0.6004 0.2359; 0.4765 0.0447 0.2298; 0.9726 0.0445 0.2298", "Zr": "0.9573 0.5814 0.7468; 0.4444 0.6076 0.7393; 0.2943 0.9067 0.6450; 0.7753 0.9447 0.6406; 0.1190 0.2576 0.5464; 0.6224 0.2509 0.5438; 0.4547 0.5863 0.4501; 0.9578 0.5801 0.4494; 0.7936 0.9085 0.3544; 0.2944 0.9067 0.3537; 0.1317 0.2339 0.2598; 0.6343 0.2284 0.2595", "Y": "0.9526 0.0989 0.7380; 0.4441 0.0991 0.7379", "Hf": "0.7809 0.4167 0.6400; 0.2980 0.4166 0.6400; 0.1165 0.7555 0.5462; 0.6234 0.7557 0.5462; 0.9565 0.0852 0.4491; 0.4539 0.0852 0.4491; 0.2919 0.4132 0.3522; 0.7910 0.4131 0.3522; 0.6246 0.7454 0.2569; 0.1255 0.7453 0.2569"}}, "notes_on_the_results": {"doubts": ["The film with the dopants in the top layer is only metastable. Another, in which the bonds far from them change by 0.48 Å, lies 0.35 eV a cell lower in r²SCAN+rVV10. No barrier towards the lower film was calculated, so this one may only rest on a shoulder on the way there.", "The film with the dopants in the middle is only metastable. Another, in which the bonds far from them change by 0.42 Å, lies 0.50 eV a cell lower in r²SCAN+rVV10. No barrier towards the lower film was calculated, so this one may only rest on a shoulder on the way there.", "With the dopants in the middle, the bonds of a face's layer change by 0.37 Å, though the film passes our mark, so the values that count from it include that rearrangement.", "The undoped film may have such a lower form too, whether or not its own record has found one, so this doesn't show that the dopants cause it."]}, "run_times": ["a crystal's r²SCAN+rVV10 relaxation in VASP, with steps from PET-MAD, 2 runs (12 atoms): 246 to 473 s each on 16 vCPUs (AMD EPYC).", "a search of the faces with the learned potential PET-MAD, 2 runs (72 atoms): 333 to 535 s each on 16 vCPUs (AMD EPYC).", "a film's r²SCAN+rVV10 relaxation in VASP, with steps from PET-MAD, 17 runs (71 to 72 atoms): 609 to 2,348 s each on 16 vCPUs (AMD EPYC, Intel Xeon).", "a search of the dopants' sites with the learned potential PET-MAD, 12 runs (71 atoms): 401 to 815 s each on 32 vCPUs (AMD EPYC, Intel Xeon).", "a search of the dopants' sites with the learned potential PET-MAD, 6 runs (71 atoms): 122 to 194 s each on 8 vCPUs (AMD EPYC, Intel Xeon).", "a film's single points in VASP, in r²SCAN+rVV10, r²SCAN, PBEsol and the LDA, with Bader's charges by critic2, 4 runs (71 to 72 atoms): 1,402 to 2,075 s each on 16 vCPUs (AMD EPYC).", "a film's one-shot HSE06 single point in VASP, after one in r²SCAN+rVV10, 4 runs (71 to 72 atoms): 1,031 to 1,499 s each on 32 vCPUs (AMD EPYC, Intel Xeon).", "a crystal's single points in VASP, in r²SCAN+rVV10, r²SCAN, PBEsol and the LDA, with Bader's charges by critic2 (12 atoms): 261 s on 8 vCPUs (AMD EPYC).", "a crystal's one-shot HSE06 single point in VASP, after one in r²SCAN+rVV10, 2 runs (12 atoms): 135 to 313 s each on 8 vCPUs (AMD EPYC).", "a crystal's r²SCAN+rVV10 relaxation in VASP, with steps from PET-MAD (40 atoms): 1,171 s on 32 vCPUs (AMD EPYC).", "a crystal's single points in VASP, in r²SCAN+rVV10, r²SCAN, PBEsol and the LDA, with Bader's charges by critic2 (40 atoms): 1,337 s on 32 vCPUs (AMD EPYC).", "a crystal's one-shot HSE06 single point in VASP, after one in r²SCAN+rVV10 (40 atoms): 751 s on 16 vCPUs (AMD EPYC).", "a crystal's single points in VASP, in r²SCAN+rVV10, r²SCAN, PBEsol and the LDA, with Bader's charges by critic2 (12 atoms): 176 s on 16 vCPUs (AMD EPYC)."]}